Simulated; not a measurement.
{"formula": "RhPtGaAl", "space_group": "P4mm", "property": "plasma frequency and Fermi velocity", "method": {"name": "r²SCAN", "program": "The DFT code and BoltzTraP2 26.3.1", "known_error": "In our tests on 28 metals, its plasma frequencies missed the measured ones by 13% in the median and were mostly too high, most of all in the magnets Fe and FeSn, at 1.7 and 2.6 times the measured."}, "notes": ["BoltzTraP2 interpolated the bands from 2156 irreducible k-points. The sums over the Fermi surface are at 300 K, without spin–orbit coupling. The plasma frequency is Drude's, unscreened. All electrons are taken to have one mean free path λ, which isn't calculated. Correlations that make electrons heavier are left out."], "structure": {"cell": {"a": 3.12, "c": 5.749}, "sites": [["Rh", "1a", 0, 0, 0], ["Pt", "1a", 0, 0, 0.4978], ["Ga", "1b", 0.5, 0.5, 0.7589], ["Al", "1b", 0.5, 0.5, 0.2455]], "relaxed_in": "r²SCAN", "starting_structure": "a calculated one from the Alexandria database"}, "values": {"plasma_frequency_eV": 6.15, "rms_fermi_velocity_1e5_m_per_s": 7.28, "resistivity_times_mean_free_path_1e-16_ohm_m2": 10.3, "lowest_plasma_frequency_eV": 3.96, "highest_plasma_frequency_eV": 6.99, "resistivity_times_mean_free_path_along_best_axis_1e-16_ohm_m2": 7.86, "resistivity_times_mean_free_path_along_worst_axis_1e-16_ohm_m2": 27.3}, "ground_state": {"method": "r²SCAN", "program": "dft", "energy_above_hull_meV_per_atom": 104, "magnetic_order": "none"}, "notes_on_the_results": {"notes": ["The plasma frequency is 6.99 eV in the ab plane and 3.96 along c, with a root mean square of 6.15. On their own k-mesh, these sums have 0.38 states per eV and atom at the Fermi level.", "The resistivity times λ is 7.86 × 10⁻¹⁶ Ω m² in the ab plane and 27.3 along c, with a harmonic mean of 10.3."]}, "run_times": {"this_property": ["r²SCAN single point with band energies, 6 runs (4 atoms, 810 k-points): from 12 s (bands at 135 k-points) to 32 s (bands at 792 k-points) on 4 vCPUs (Intel Xeon), summing to 1.9 min.", "r²SCAN single point with band energies (4 atoms, 810 k-points, bands at 2,156 k-points): 8 s on 16 vCPUs (AMD EPYC).", "BoltzTraP2, band interpolation and Boltzmann transport, 4 runs (4 atoms, 4 bands): from 6 s (324 irreducible k-points) to 34 s (2,156 irreducible k-points) on 4 vCPUs (AMD EPYC), summing to 57 s.", "Together these used 14 vCPU-minutes."]}}